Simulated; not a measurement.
{"formula": "Ni2RhZnC", "space_group": "P4/mmm", "property": "plasma frequency and Fermi velocity", "method": {"name": "r²SCAN", "program": "The DFT code and BoltzTraP2 26.3.1", "known_error": "In our tests on 28 metals, its plasma frequencies missed the measured ones by 13% in the median and were mostly too high, most of all in the magnets Fe and FeSn, at 1.7 and 2.6 times the measured."}, "notes": ["BoltzTraP2 interpolated the bands from 330 irreducible k-points. The sums over the Fermi surface are at 300 K, without spin–orbit coupling. The plasma frequency is Drude's, unscreened. All electrons are taken to have one mean free path λ, which isn't calculated. Correlations that make electrons heavier are left out."], "caution": "The crystal's structure or ground state is in some doubt; see the notes after the results.", "structure": {"cell": {"a": 3.76, "c": 3.97}, "sites": [["Ni", "2e", 0, 0.5, 0.5], ["Rh", "1a", 0, 0, 0], ["Zn", "1c", 0.5, 0.5, 0], ["C", "1b", 0, 0, 0.5]], "relaxed_in": "r²SCAN", "starting_structure": "a calculated one from the Alexandria database"}, "values": {"plasma_frequency_eV": 3.74, "rms_fermi_velocity_1e5_m_per_s": 2.94, "resistivity_times_mean_free_path_1e-16_ohm_m2": 11.4, "lowest_plasma_frequency_eV": 3.54, "highest_plasma_frequency_eV": 4.12, "resistivity_times_mean_free_path_along_best_axis_1e-16_ohm_m2": 9.06, "resistivity_times_mean_free_path_along_worst_axis_1e-16_ohm_m2": 13.0}, "ground_state": {"method": "r²SCAN", "program": "dft", "energy_above_hull_meV_per_atom": 100, "magnetic_order": "none", "kind_of_order_is_decided_in_this_method": false}, "notes_on_the_results": {"notes": ["The plasma frequency is 3.54 eV in the ab plane and 4.12 along c, with a root mean square of 3.74. On their own k-mesh, these sums have 0.70 states per eV and atom at the Fermi level.", "The resistivity times λ is 13.0 × 10⁻¹⁶ Ω m² in the ab plane and 9.06 along c, with a harmonic mean of 11.4.", "The remaining notes are on the crystal's structure and ground state.", "The magnetic order is undecided, since the lowest states are too close to rank with confidence."]}, "run_times": {"this_property": ["r²SCAN single point with band energies, 3 runs (5 atoms, 768 k-points): from 9 s (bands at 330 k-points) to 13 s (bands at 320 k-points) on 4 vCPUs (AMD EPYC), summing to 32 s.", "BoltzTraP2, band interpolation and Boltzmann transport, 2 runs (5 atoms, 3 bands): 5 s (128 irreducible k-points) and 5 s (330 irreducible k-points) on 4 vCPUs (Intel Xeon).", "Together these used 2.8 vCPU-minutes."]}}